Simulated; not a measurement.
{"formula": "Hf3VPd12", "space_group": "P4/mmm", "property": "electric field gradients and quadrupole couplings", "method": {"name": "r²SCAN", "program": "our DFT code", "known_error": "In our tests on 74 crystals, none a known magnet or with a U, 83 quadrupole couplings lay typically 10% from the measured ones, but small ones can be far off, and in four salts with nearly degenerate d orbitals Fe's Mössbauer splittings were mostly 1.6 to 3 times too large."}, "notes": ["The gradients are for atoms at rest. Vzz is the tensor's principal value of largest size. A coupling is the size of eQVzz/h, for the isotope's tabulated quadrupole moment Q (Stone, IAEA, INDC(NDS)-0833, 2021). A site's number counts its element's sites in the structure's order.", "Spin–orbit coupling is left out, which can move the gradients at and beside Hf. In our tests it moved some heavy elements' by next to nothing, and Bi's in Bi₂Se₃ by over half.", "The gradients are those of the magnetic state, whose order, uneven filling of the orbitals or slight distortion can give a site a gradient or an asymmetry that the structure's symmetry forbids. Where it makes a site's atoms differ, the largest is given. An NQR line leaves out the hyperfine field of that order, which would split it.", "The remaining notes are on the crystal's structure and ground state.", "r²SCAN can give a metal moments that are too large, or that the real one lacks, and can choose the wrong order."], "caution": "Some of these results are doubtful; see the notes after them.", "structure": {"cell": {"a": 3.961, "c": 15.831}, "sites": [["Hf", "1a", 0, 0, 0], ["Hf", "2g", 0, 0, 0.255], ["V", "1b", 0, 0, 0.5], ["Pd", "1c", 0.5, 0.5, 0], ["Pd", "1d", 0.5, 0.5, 0.5], ["Pd", "2h", 0.5, 0.5, 0.2511], ["Pd", "4i", 0, 0.5, 0.1258], ["Pd", "4i", 0, 0.5, 0.3775]], "relaxed_in": "r²SCAN", "starting_structure": "a calculated one from the Alexandria database"}, "values": {"sites": {"Hf1": {"Vzz_1e21_V_per_m2": null}, "Hf2": {"Vzz_1e21_V_per_m2": null}, "V": {"Vzz_1e21_V_per_m2": 0.83, "asymmetry": 0.0, "Vzz_axis": "along c", "isotope": "51V", "quadrupole_coupling_size_MHz": 1.04, "highest_NQR_line_MHz": 0.223}, "Pd1": {"Vzz_1e21_V_per_m2": -9.75, "asymmetry": 0.0, "isotope": "105Pd", "quadrupole_coupling_size_MHz": 156, "highest_NQR_line_MHz": 46.7}, "Pd2": {"Vzz_1e21_V_per_m2": -4.69, "asymmetry": 0.0, "isotope": "105Pd", "quadrupole_coupling_size_MHz": 74.8, "highest_NQR_line_MHz": 22.4}, "Pd3": {"Vzz_1e21_V_per_m2": -9.72, "asymmetry": 0.0, "isotope": "105Pd", "quadrupole_coupling_size_MHz": 155, "highest_NQR_line_MHz": 46.5}, "Pd4": {"Vzz_1e21_V_per_m2": -9.36, "asymmetry": 0.09, "isotope": "105Pd", "quadrupole_coupling_size_MHz": 149, "highest_NQR_line_MHz": 44.7}, "Pd5": {"Vzz_1e21_V_per_m2": -7.7, "asymmetry": 0.07, "isotope": "105Pd", "quadrupole_coupling_size_MHz": 123, "highest_NQR_line_MHz": 36.8}}}, "ground_state": {"method": "r²SCAN", "program": "our DFT code", "energy_above_hull_meV_per_atom": 0, "magnetic_order": "ferromagnetic", "kind_of_order_is_decided_in_this_method": false}, "notes_on_the_results": {"notes": ["In 10²¹ V/m², Vzz comes out as −0.32 (asymmetry 0.00) at Hf1 and −0.1 (asymmetry 0.00) at Hf2. That isn't given as a value, since it changes much with the k-points.", "By Löwdin's projections, V's d orbitals hold 3.62 electrons, and dxy + dx²−y² − (dxz + dyz)/2 − dz² is +0.06, with z along the axis of Vzz. These counts move charge from anions to cations, so they compare only between sites with like neighbours, and to about 0.03 electron. A positive imbalance makes Vzz more positive, but uneven p orbitals, which aren't counted, often outweigh it.", "The gradient at Pd1, Pd2, Pd3, Pd4 and Pd5 is what is left of large parts that cancel. In our repeats of gradients over 0.3 × 10²¹ V/m² that passed our other checks, our DFT code's and VASP's sizes differed by over a quarter at 3 of 36 sites of Pd and 12 of 55 of Pt.", "At Pd1, Pd2, Pd3, Pd4 and Pd5, a coarser mesh of k-points may change the gradient by up to a quarter, or by 0.04 × 10²¹ V/m² where it is small.", "The remaining notes are on the crystal's structure and ground state.", "The magnetic order is undecided, since the lowest states are too close to rank with confidence.", "Spin–orbit coupling takes the ground state's density of states at the Fermi level from 0.18 to 0.23 per eV per atom."]}, "run_times": {"this_property": ["Our DFT code, r²SCAN single point with electric field gradients, 2 runs (16 atoms, spin-polarised): 60 s (392 k-points) and 97 s (768 k-points) on 16 vCPUs (AMD EPYC).", "Our DFT code, r²SCAN single point (16 atoms, 1,152 k-points, spin-polarised): 3.1 min on 16 vCPUs (Intel Xeon).", "Together these used 92 vCPU-minutes."]}}